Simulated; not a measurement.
{"formula": "BiXeF9", "space_group": "P-1", "property": "electric field gradients and quadrupole couplings", "method": {"name": "r²SCAN+rVV10", "program": "dft", "known_error": "In our tests on 74 crystals, 83 quadrupole couplings of various elements lay typically 10% from the measured ones, and within 25% four times in five, though small ones can be far off."}, "notes": ["The gradients are for atoms at rest. Vzz is the tensor's principal value of largest size. A coupling is the size of eQVzz/h, for the isotope's tabulated quadrupole moment Q (Stone, IAEA, INDC(NDS)-0833, 2021, and for Bi arXiv:2503.19488). A site's number counts its element's sites in the structure's order. The gradients are calculated with harder PAW data than usual, which can change the gradients at elements other than Bi by about a tenth.", "Spin–orbit coupling is left out, which can move the gradients at and beside Bi and Xe. In our tests it moved some heavy elements' by next to nothing, and Bi's in Bi₂Se₃ by over half.", "The remaining notes are on the crystal's structure and ground state.", "In a crystal of molecules, the gap in r²SCAN+rVV10 was typically 35 to 45% narrower than by G₀W₀ in our tests."], "structure": {"cell": {"a": 5.577, "b": 7.603, "c": 8.413, "alpha": 79.42, "beta": 69.84, "gamma": 85.88}, "sites": [["Bi", "2i", 0.2082, 0.3445, 0.245], ["Xe", "2i", 0.3037, 0.1676, 0.7144], ["F", "2i", 0.0146, 0.7954, 0.1067], ["F", "2i", 0.0687, 0.1159, 0.2337], ["F", "2i", 0.1418, 0.5527, 0.6752], ["F", "2i", 0.1313, 0.2274, 0.5138], ["F", "2i", 0.269, 0.4441, 0], ["F", "2i", 0.3287, 0.5512, 0.3105], ["F", "2i", 0.3634, 0.8804, 0.4467], ["F", "2i", 0.454, 0.1154, 0.8864], ["F", "2i", 0.4556, 0.7782, 0.787]], "relaxed_in": "r²SCAN+rVV10", "starting_structure": "a measured one from the Crystallography Open Database"}, "values": {"sites": {"Bi": {"Vzz_1e21_V_per_m2": 22.9, "asymmetry": 0.23, "Vzz_axis": "towards a neighbouring F", "isotope": "209Bi", "quadrupole_coupling_size_MHz": 234, "highest_NQR_line_MHz": 38.8}, "Xe": {"Vzz_1e21_V_per_m2": -259, "asymmetry": 0.02, "isotope": "131Xe", "quadrupole_coupling_size_MHz": 713, "highest_NQR_line_MHz": 357}, "F1": {"Vzz_1e21_V_per_m2": 21.9, "asymmetry": 0.33}, "F2": {"Vzz_1e21_V_per_m2": 19.7, "asymmetry": 0.04}, "F3": {"Vzz_1e21_V_per_m2": 19.7, "asymmetry": 0.04}, "F4": {"Vzz_1e21_V_per_m2": 17.3, "asymmetry": 0.32}, "F5": {"Vzz_1e21_V_per_m2": 19.1, "asymmetry": 0.02}, "F6": {"Vzz_1e21_V_per_m2": 19.9, "asymmetry": 0.04}, "F7": {"Vzz_1e21_V_per_m2": 21.5, "asymmetry": 0.3}, "F8": {"Vzz_1e21_V_per_m2": 29.2, "asymmetry": 0.17}, "F9": {"Vzz_1e21_V_per_m2": 19.8, "asymmetry": 0.02}}}, "ground_state": {"method": "r²SCAN+rVV10", "program": "dft", "energy_above_hull_meV_per_atom": 41, "magnetic_order": "none"}, "notes_on_the_results": {"notes": ["By Löwdin's projections, Bi's p orbital along the axis of Vzz holds 0.46 electrons, and the two across it 0.45 each on average. These counts move charge from anions to cations, so they compare only between sites with like neighbours, and to about 0.03 electron. In our tests an imbalance of under 0.2 electron followed the gradient poorly.", "The remaining notes are on the crystal's structure and ground state.", "Its volume ends 9% smaller than in the measured structure from which it began. The calculation leaves out thermal and zero-point expansion."]}, "run_times": {"this_property": ["r²SCAN+rVV10 single point with electric field gradients (22 atoms, 128 k-points, 800 eV cutoff): 51 s on 16 vCPUs (AMD EPYC).", "r²SCAN+rVV10 single point (22 atoms, 128 k-points): 31 s on 16 vCPUs (AMD EPYC).", "Together these used 22 vCPU-minutes."]}}